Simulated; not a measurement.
{"series": "Impurities in place of the oxide's cation at interface 1, in a stack of amorphous HfO₂ between Pt(111) electrodes, by the element", "what_changes": "the element", "about": "These values are gathered from the members' own records, and the series may have further members that aren't given here. A pair of members is compared in the methods that have both. The methods disagree on it if two put it in opposite orders, each by more than any stated margin, and it's otherwise too close to tell if one is within that margin. Signs are counted likewise. A percentage is null where the mean size is within the margin. Agreement between methods doesn't show that they're right.", "quantities": [{"quantity": "the formation energy at the electrode's Fermi level, with atoms from their elements, in eV"}, {"quantity": "the shift of the electron barrier at the nearer interface, in eV", "methods_and_checks": ["Plane-wave PAW DFT, with waves that fade out about a cutoff of 510 eV and end at 561, a shifted 2×2×1 k-mesh and 0.2 eV of Gaussian smearing, extrapolated to none. The meta-GGA r²SCAN relaxed all the atoms, and so did the screened hybrid HSE06 for a defect that was put over 3.5 Å into the oxide. The other values, with the meta-GGA LAK's and the GGA PBEsol's, are single points on r²SCAN's structures. Each functional's last run had a search for lower electronic states, and a free spin unless a note says otherwise. A hybrid gives the oxide the widest gap of these, and is the least suited to the metal. That failed our check, as it did no better between like cases than predicting no change. Against 8 measured barriers for electrons, in stacks with oxidised interfaces, HSE06 was 0.80 eV off on average (25% of their size), mostly too low. That failed our check, as it did no better between like cases than predicting no change. A defect's shift of the barrier had the measured sign in 9 of 9 cases in HSE06, as a median over sites, though 7 of those medians were under 0.1 eV. No formation energy or size of a shift was checked. The cell is neutral, so any charge on the defect comes from the electrodes, whose Fermi level sets it. Every value is for this cell's 9.9 × 10¹³ defects per cm², with no correction to a lone defect. Inside the oxide that density favours smaller charges, lowers a positive defect's levels and raises a negative one's. No value has vibrations or temperature. The site lies 2.9 Å from the electrode's outer plane at interface 1, where Hf154 had six O."], "agreement": {"margin": 0.02, "all methods": {"on_each_pair's_order": {"agree": 3, "disagree": 0}}}}]}